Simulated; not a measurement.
{"formula": "K2MgO2", "space_group": "Ibam", "property": "electric field gradients and quadrupole couplings", "method": {"name": "r²SCAN", "program": "dft", "known_error": "In our tests on 74 crystals, 83 quadrupole couplings of various elements lay typically 10% from the measured ones, and within 25% four times in five, though small ones can be far off."}, "notes": ["The gradients are for atoms at rest. Vzz is the tensor's principal value of largest size. A coupling is the size of eQVzz/h, for the isotope's tabulated quadrupole moment Q (Stone, IAEA, INDC(NDS)-0833, 2021).", "The remaining notes are on the crystal's structure and ground state.", "The gap in r²SCAN is typically 20 to 30% too narrow, by our tests."], "values": {"sites": {"K": {"Vzz_1e21_V_per_m2": -3.51, "asymmetry": 0.78, "isotope": "39K", "quadrupole_coupling_size_MHz": 5.11, "highest_NQR_line_MHz": 2.8}, "Mg": {"Vzz_1e21_V_per_m2": -1.96, "asymmetry": 0.39, "Vzz_axis": "along c", "isotope": "25Mg", "quadrupole_coupling_size_MHz": 9.42, "highest_NQR_line_MHz": 2.75}, "O": {"Vzz_1e21_V_per_m2": -1.48, "asymmetry": 0.59, "isotope": "17O", "quadrupole_coupling_size_MHz": 0.918, "highest_NQR_line_MHz": 0.26}}}, "structure": {"cell": {"a": 5.972, "b": 10.416, "c": 5.413}, "sites": [["K", "8j", 0.1266, 0.3454, 0], ["Mg", "4a", 0, 0, 0.25], ["O", "8j", 0.1807, 0.0946, 0]], "relaxed_in": "r²SCAN", "starting_structure": "a calculated one from the Materials Project"}, "ground_state": {"method": "r²SCAN", "program": "dft", "energy_above_hull_meV_per_atom": 11, "magnetic_order": "none"}, "notes_on_the_results": {"notes": ["The remaining notes are on the crystal's structure and ground state.", "The crystal's relaxation began in space group Pbcn with 20 atoms in the primitive cell, and ended within 0.03 Å of the higher symmetry of space group Ibam."]}, "run_times": {"this_property": ["r²SCAN single point with electric field gradients (10 atoms, 240 k-points): 11 s on 4 vCPUs (Intel Xeon)."]}}